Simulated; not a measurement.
{"formula": "BaNiReO6", "space_group": "C2", "property": "relaxed structure and formation energy", "method": {"name": "r²SCAN+U (U = 2.4 eV on Ni)", "program": "dft", "known_error": "On oxides and halides with a U in our tests, it missed measured formation enthalpies by 0.03 eV per atom and volumes by 1% on average. Its competing phases and elements may have used any of our builds. Put on one zero, their energies agreed within 0.13 meV per atom in nine of ten, but about one magnetic run in fifty ended in another state."}, "notes": ["A learned potential took the relaxation's first steps, and DFT finished it. No distortion of lower symmetry was looked for, except any that an order of spins or orbitals brings, so the crystal may be unstable against one.", "The values with spin–orbit coupling rest on a further run, with no atom moved and the spins started along c. All the others leave it out.", "The hull is built from a list of measured and predicted phases of these elements, in the same method. Most of those were relaxed by a learned potential and then loosely by DFT, which in a few left the potential's cell as it was.", "The energies of the metals with a U, and of O₂, F₂ and Cl₂, each have a shift that is fitted to measured formation enthalpies.", "A label such as O1 counts that element's sites, in the structure's order.", "The formation energy is relative to bcc Ba, Ni's fitted energy, hcp Re and O₂'s fitted energy.", "Our list of phases has no other structure of this formula, so none was compared.", "In our tests on oxides, the gap in r²SCAN with a U missed measured ones by 0.5 eV on average, and was about as often too wide as too narrow.", "r²SCAN+U can choose the wrong magnetic order, or give one to a crystal that really has none."], "caution": "Some of these results are doubtful; see the notes after them.", "values": {"formation_energy_eV_per_atom": -1.979, "energy_above_hull_meV_per_atom": 95, "band_gap_eV": 1.2, "gap_is_direct": false, "least_direct_gap_eV": 1.36, "density_g_per_cm3": 6.1, "volume_Å3_per_atom": 14.46, "magnetic_order": "ferromagnetic", "kind_of_order_is_decided_in_this_method": false, "net_moment_μB_per_formula_unit": 1.0, "formation_energy_with_spin_orbit_eV_per_atom": -1.972, "band_gap_with_spin_orbit_eV": 1.19, "dimensions_of_bonding": 3, "is_polar": true, "nearest_neighbours_Å": {"Re–O": 1.82, "Ni–O": 1.85, "Ba–O": 2.66}, "neighbours": {"Ba": "6 O (2 at 2.66, 2 at 2.67 and 2 at 2.74 Å) [BaO₆ octahedron, angles 80 to 109°; 2 more O at 3.36 Å]", "Ni": "6 O (2 at 1.85, 2 at 1.90 and 2 at 2.14 Å) [NiO₆ octahedron, uneven bonds, angles 75 to 103°]", "Re": "6 O (2 at 1.82, 2 at 1.89 and 2 at 1.93 Å) [ReO₆ octahedron, angles 75 to 109°]", "O1": "1 Ni at 1.85 Å, 1 Re at 1.93 Å (Ni–O–Re 103°) and 1 Ba at 2.67 Å", "O2": "1 Re at 1.82 Å, 1 Ni at 2.14 Å (Re–O–Ni 98°) and 1 Ba at 2.74 Å", "O3": "1 Re at 1.89 Å, 1 Ni at 1.90 Å (Re–O–Ni 104°) and 1 Ba at 2.66 Å"}, "shortest_distances_of_other_pairs_Å": {"Ni–Re": 2.95, "Ba–Ni": 3.99}, "lowest_mixture_of_other_formulas": [{"formula": "BaRe2O8", "space_group": "P31m", "share_of_atoms": 0.407, "formation_energy_eV_per_atom": -2.313, "structure_is_by_analogy": true}, {"formula": "Ba4NiRe2O12", "space_group": "R-3m", "share_of_atoms": 0.352, "formation_energy_eV_per_atom": -2.561, "structure_is_from": "OQMD"}, {"formula": "Ni7O8", "space_group": "Fm-3m", "share_of_atoms": 0.198, "formation_energy_eV_per_atom": -1.166, "structure_is_from": "our own calculations"}, {"formula": "O2", "share_of_atoms": 0.042}], "energy_above_that_mixture_meV_per_atom": 95}, "structure": {"cell": {"a": 5.242, "b": 8.769, "c": 5.666, "beta": 92.13}, "sites": [["Ba", "2a", 0, 0, 0], ["Ni", "2b", 0, 0.6793, 0.5], ["Re", "2b", 0, 0.3428, 0.5], ["O", "4c", 0.1089, 0.517, 0.6848], ["O", "4c", 0.1765, 0.2227, 0.71], ["O", "4c", 0.2014, 0.824, 0.6741]], "relaxed_in": "r²SCAN+U (U = 2.4 eV on Ni)", "before_relaxation": {"source": "a calculated one from the Alexandria database", "space_group": "C2", "cell": {"a": 5.326, "b": 8.891, "c": 5.713, "beta": 92.19}, "sites": [["Ba", "2a", 0, 0, 0], ["Ni", "2b", 0, 0.6794, 0.5], ["Re", "2b", 0, 0.3423, 0.5], ["O", "4c", 0.1071, 0.5165, 0.6865], ["O", "4c", 0.1759, 0.2222, 0.7113], ["O", "4c", 0.2015, 0.8239, 0.6746]]}}, "notes_on_the_results": {"notes": ["Through its 6 O, Ba shares corners with 6 Ni and 6 Re. Through its 6 O, Ni shares edges with 3 Re, and corners with 6 Ba. Through its 6 O, Re shares edges with 3 Ni, and corners with 6 Ba.", "The magnetic order is undecided, since the lowest states are too close to rank with confidence.", "The gap depends on the order: in r²SCAN+U and on the same k-points, another state, with opposed spins and no net moment, has a gap that is 0.14 eV wider.", "Occupations of the d shells' natural orbitals, out of 1 for each spin, with U = 2.4 eV on Ni: Ni, majority 1.00, 0.99 × 3, 0.61 and minority 1.00, 0.99 × 2, 0.37, 0.21.", "The electrons with a U may settle in several states, and this is the lowest that a search found in this cell.", "The band gap is indirect, from a point near k = (0.17, 0, 0.08) to the zone-boundary point k = (0, 1, 0.5). Both edges of the gap belong to the majority spin. The least direct gap within one spin lies at the zone-boundary point k = (0, 1, 0.5). Here k is in the reciprocal axes of the conventional cell."]}, "run_times": {"relaxation_and_ground_state": ["The learned potential PET-OMat, first guess at the structure, which DFT may not use (9 atoms): 10 s on 4 vCPUs (AMD EPYC).", "r²SCAN+U single point, 16 runs: from 10 s (9 atoms, 45 k-points, spin-polarised, light settings) to 48 s (18 atoms, 45 k-points, spin-polarised, light settings) on 4 vCPUs (Intel Xeon), summing to 7.0 min.", "r²SCAN+U single point, 7 runs (spin-polarised): from 20 s (18 atoms, 48 k-points, light settings) to 41 s (18 atoms, 180 k-points) on 16 vCPUs (Intel Xeon), summing to 3.4 min.", "r²SCAN+U search for the lowest filling of the orbitals, 3 runs (9 atoms, 3×3×3 k-mesh, spin-polarised, light settings): 24 to 48 s each on 4 vCPUs (Intel Xeon), summing to 2.0 min.", "r²SCAN+U relaxation (9 atoms, 72 k-points, spin-polarised, 8 steps): 27 s on 16 vCPUs (Intel Xeon).", "r²SCAN+U single point with band energies, 2 runs (9 atoms, 360 k-points, spin-polarised): 23 s (bands at 15 k-points) and 57 s (bands at 133 k-points) on 16 vCPUs (Intel Xeon).", "r²SCAN+U single point with band energies (9 atoms, 48 k-points, bands at 18 k-points, spin-polarised): 24 s on 4 vCPUs (Intel Xeon).", "r²SCAN+U+SOC single point with band energies (9 atoms, 48 k-points, bands at 18 k-points): 19 s on 16 vCPUs (Intel Xeon).", "Together these used 2.1 vCPU-hours."]}}